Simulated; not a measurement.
{"formula": "Sc3Ni2Si4", "space_group": "C2/m", "property": "Bader charges", "method": {"name": "r²SCAN, with Bader's analysis of the density", "program": "our DFT code", "known_error": "In our tests on over 100 crystals, our DFT code's and VASP's mean charges of an element differed by 0.01 e in the median, and by about 0.3 e at most, in perchlorates, where our DFT code's match a calculation with all the electrons."}, "notes": ["Sites are numbered by element in the order of the structure's list, and are given only where an element's atoms differ by 0.05 e or more.", "A Bader charge is not an oxidation state: in a salt it's usually smaller, and in an alloy it also counts how the atoms share the space.", "Our own script averages the atoms' charges, and gives any maximum of the density on a bond between two like atoms of a non-metal or metalloid to those atoms.", "Electrons between the atoms, as in an electride, count as an atom's unless the density has a maximum there."], "caution": "The crystal's structure or ground state is in some doubt; see the notes after the results.", "values": {"mean_charges_e": {"Sc": 1.54, "Ni": -0.75, "Si": -0.78}, "charges_of_unlike_sites_e": {"Si1": -0.63, "Si2": -0.93}, "mean_basin_volumes_Å3": {"Sc": 10.9, "Ni": 14.6, "Si": 19.3}}, "structure": {"cell": {"a": 9.91, "b": 3.899, "c": 7.517, "beta": 106.74}, "sites": [["Sc", "2a", 0, 0, 0], ["Sc", "4i", 0.3774, 0, 0.3062], ["Ni", "4i", 0.3099, 0, 0.6349], ["Si", "4i", 0.087, 0, 0.4068], ["Si", "4i", 0.2844, 0, 0.9262]], "relaxed_in": "r²SCAN", "starting_structure": "a calculated one from the Alexandria database"}, "ground_state": {"method": "r²SCAN", "program": "our DFT code", "energy_above_hull_meV_per_atom": 24, "magnetic_order": "none"}, "notes_on_the_results": {"notes": ["The remaining notes are on the crystal's structure and ground state.", "The crystal lies 24 meV per atom above another structure of this formula, one from the Materials Project in space group Pnma."]}, "run_times": {"this_property": ["Our DFT code, r²SCAN single point with Bader charges (9 atoms, 750 k-points): 15 s on 16 vCPUs (AMD EPYC)."]}}